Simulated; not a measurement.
{"formula": "BiCr2TiO8", "space_group": "Cmmm", "property": "plasma frequency and Fermi velocity", "method": {"name": "r²SCAN+U (U = 1 eV on Cr and 1.4 eV on Ti)", "program": "The DFT code and BoltzTraP2 26.3.1", "known_error": "In our tests on 28 metals, its plasma frequencies missed the measured ones by 13% in the median and were mostly too high, most of all in the magnets Fe and FeSn, at 1.7 and 2.6 times the measured."}, "notes": ["BoltzTraP2 interpolated the bands from 665 irreducible k-points. The sums over the Fermi surface are at 300 K, without spin–orbit coupling. The plasma frequency is Drude's, unscreened. All electrons are taken to have one mean free path λ, which isn't calculated. Correlations that make electrons heavier are left out.", "These figures depend on the U, and this method can leave a real Mott insulator metallic.", "These are the figures of the magnetic order that is given, and can change much with that order.", "The remaining notes are on the crystal's structure and ground state.", "r²SCAN+U can choose the wrong magnetic order, or give one to a crystal that really has none."], "caution": "Some of these results are doubtful; see the notes after them.", "values": {"plasma_frequency_eV": 1.0, "rms_fermi_velocity_1e5_m_per_s": 1.55, "resistivity_times_mean_free_path_1e-16_ohm_m2": 83.5, "lowest_plasma_frequency_eV": 0.47, "highest_plasma_frequency_eV": 1.38, "resistivity_times_mean_free_path_along_best_axis_1e-16_ohm_m2": 45.5, "resistivity_times_mean_free_path_along_worst_axis_1e-16_ohm_m2": 268, "spin_polarisation_of_current_percent": 100}, "structure": {"cell": {"a": 6.483, "b": 6.516, "c": 6.18}, "sites": [["Bi", "2a", 0, 0, 0], ["Cr", "4l", 0, 0.5, 0.2622], ["Ti", "2d", 0, 0, 0.5], ["O", "4g", 0.3183, 0, 0], ["O", "4h", 0.3083, 0, 0.5], ["O", "8n", 0, 0.2017, 0.2672]], "relaxed_in": "r²SCAN+U (U = 1 eV on Cr and 1.4 eV on Ti)", "starting_structure": "a calculated one from the Alexandria database"}, "ground_state": {"method": "r²SCAN+U", "program": "dft", "energy_above_hull_meV_per_atom": 112, "magnetic_order": "ferromagnetic"}, "notes_on_the_results": {"notes": ["The plasma frequency is 1.38 eV along b, 0.93 along c and 0.47 along a, with a root mean square of 1.00.", "The resistivity times λ is 45.5 × 10⁻¹⁶ Ω m² along b, 98.0 along c and 268 along a, with a harmonic mean of 83.5.", "The mean plasma frequency is 1.00 eV for the majority spin and 0.00 eV for the minority spin, which add in squares. In these sums the two spins have 0.17 and 0.00 states per eV and atom. With one relaxation time, the current's spin polarisation is 100%, in favour of the majority spin.", "In this method it has few carriers, whose number rests on a slight overlap of the bands, so these figures are only rough.", "The remaining notes are on the crystal's structure and ground state.", "The crystal comes out as a metal with its U, which suits insulators: a U favours moments, and an order of charges or orbitals that would open a gap can be missed."]}, "run_times": {"this_property": ["r²SCAN+U single point with band energies, 5 runs (12 atoms, 768 k-points, spin-polarised): from 18 s (bands at 111 k-points) to 33 s (bands at 665 k-points) on 16 vCPUs (AMD EPYC), summing to 2.2 min.", "BoltzTraP2, band interpolation and Boltzmann transport, 3 runs (12 atoms, 5 bands): from 2 s (111 irreducible k-points) to 4 s (665 irreducible k-points) on 4 vCPUs (Intel Xeon), summing to 9 s.", "Together these used 37 vCPU-minutes."]}}